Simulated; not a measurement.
{"formula": "RbNa2NpO5", "space_group": "Immm", "property": "effective masses", "method": {"name": "r²SCAN without spin–orbit coupling or phonons, as the bare bands' conductivity masses, averaged over each edge's carriers at 300 K", "program": "The DFT code and BoltzTraP2 26.3.1"}, "notes": ["A carrier's mass is the harmonic mean over directions.", "The distance to the next band is the least at one k-point, among the states within 0.1 eV of the edge.", "A density-of-states mass gives the effective density of states at 300 K, and can lie under the conductivity mass where a band isn't parabolic.", "Values are capped at 50 mₑ. A heavier mass is only rough, and the interpolation's noise can make it far too light.", "In reality an actinide's 5f bands are much changed by spin–orbit coupling and by correlation, which are left out, so the figures for any edge that is made of them are only a rough guide.", "Coordinates of k are in the reciprocal axes of the conventional cell.", "The remaining notes are on the crystal's structure and ground state.", "Where empty 5f levels set the gap, that in r²SCAN can be far narrower than a hybrid functional's, and we haven't tested it against measurement.", "With spin–orbit coupling a gap in r²SCAN is usually too narrow, so it needn't be nearer the real one than the gap without."], "caution": "Some of these results are doubtful; see the notes after them.", "values": {"electron_mass_mₑ": "over 50", "electron_masses_by_direction_mₑ": {"along a": "over 50", "along b": "over 50", "along c": "over 50"}, "electron_density_of_states_mass_mₑ": 36, "effective_density_of_conduction_states_at_300_K_per_cm3": 5.5e+21, "conduction_bottom_at": "zone-boundary point k = (0.5, 0, 0.5)", "distance_to_the_next_conduction_band_eV": 0.68, "hole_mass_mₑ": 2.8, "hole_masses_by_direction_mₑ": {"along b": 2.0, "along c": 3.1, "along a": 4.0}, "hole_density_of_states_mass_mₑ": 2.8, "effective_density_of_valence_states_at_300_K_per_cm3": 1.2e+20, "valence_top_at": "Γ", "distance_to_the_next_valence_band_eV": 0.17}, "structure": {"cell": {"a": 4.369, "b": 6.09, "c": 10.736}, "sites": [["Rb", "2a", 0, 0, 0], ["Na", "4j", 0.5, 0, 0.275], ["Np", "2c", 0.5, 0.5, 0], ["O", "2d", 0.5, 0, 0.5], ["O", "8l", 0, 0.2206, 0.3705]], "relaxed_in": "r²SCAN", "starting_structure": "a calculated one from the Alexandria database"}, "ground_state": {"method": "r²SCAN", "program": "dft", "energy_above_hull_meV_per_atom": 35, "magnetic_order": "none"}, "notes_on_the_results": {"notes": ["Electrons, whose edge lies at the zone-boundary point k = (0.5, 0, 0.5): 92 mₑ along a, 110 along b and over 100000 along c, with a harmonic mean of 150. Their density-of-states mass, with all bands and valleys, is 36.4 mₑ. At the edge's own wavevector, the next band lies 0.69 eV higher. Among the states within 0.1 eV of the edge, that vertical distance falls to about 0.68 eV.", "The gap of these bands, 1.32 eV, is well under HSE06's with spin–orbit coupling, 2.60, so their edges may be other states than the real ones, or have other shapes."], "on_the_method": {"known_error": "We have no test on bands as narrow as its electrons', whose masses depend strongly on the functional, and whose real carriers often hop as small polarons."}}, "run_times": {"this_property": ["r²SCAN single point with band energies, 2 runs (9 atoms, 72 k-points): 14 s (bands at 77 k-points) and 16 s (bands at 86 k-points) on 4 vCPUs (Intel Xeon).", "r²SCAN single point with band energies, 3 runs (9 atoms, 72 k-points): from 4 s (bands at 269 k-points) to 5 s (bands at 320 k-points) on 16 vCPUs, summing to 13 s.", "BoltzTraP2, band interpolation and Boltzmann transport (9 atoms, 5 bands, 392 irreducible k-points): 6 s on 4 vCPUs (Intel Xeon).", "Together these used 5.9 vCPU-minutes."]}}